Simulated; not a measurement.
{"formula": "TiTaC2", "space_group": "P4/mmm", "property": "electron–phonon coupling and superconductivity", "method": {"name": "Harmonic phonons and their coupling to the electrons by linear response in r²SCAN, without spin–orbit coupling, and then the isotropic Eliashberg equations, with an assumed μ* of 0.13, the conventional value (arXiv:cond-mat/9604124), which we take at the phonons' root mean square energy", "program": "dft", "known_error": "In our tests on 39 superconductors it gave 0.3 to 5.5 times the measured transition temperature, and typically 1.3 times, on 20 its λ was typically 1.5 times the value inferred from experiment, and a few metals that hardly superconduct, or don't, got transitions of up to 12 K."}, "notes": ["The mesh of phonons stands for a supercell 12 Å wide. The electrons' smearing of 0.4 eV, with which the phonons were calculated, can hide a weak charge-density wave.", "Spin–orbit coupling is left out, which may matter with Ta.", "Our own script gets the gap at 0 K, which is Δ and not 2Δ, from the isotropic transition by Mitrović's fit, the coherence length from that gap, and the penetration depth from λ and the plasma energy, as means over directions for a crystal without defects."], "structure": {"cell": {"a": 3.115, "c": 4.391}, "sites": [["Ti", "1a", 0, 0, 0], ["Ta", "1d", 0.5, 0.5, 0.5], ["C", "1b", 0, 0, 0.5], ["C", "1c", 0.5, 0.5, 0]], "relaxed_in": "r²SCAN", "starting_structure": "an ordered model of a disordered alloy, made by putting other elements into a structure from the Materials Project or the Crystallography Open Database and relaxing it with the learned potential PET-OMat"}, "values": {"electron_phonon_coupling_lambda": 0.52, "lambda_by_the_element_that_moves": {"Ti": 0.15, "Ta": 0.2, "C": 0.18}, "three_lowest_branches_share_of_lambda_percent": 39, "most_strongly_coupled_share_of_the_zone_that_gives_half_of_lambda_percent": 40, "superconducting_temperature_K": 2.8, "superconducting_temperature_at_other_mu_star_K": {"0.10": 4.7, "0.16": 1.5}, "superconducting_temperature_anisotropic_K": 3.3, "superconducting_temperature_by_mcmillans_formula_K": 3.4, "superconducting_temperature_by_allen_and_dynes_formula_K": 3.5, "superconducting_gap_meV": 0.43, "gap_spread_percent": 59, "london_penetration_depth_nm": 38, "coherence_length_nm": 250, "sommerfeld_coefficient_with_phonon_enhancement_mJ_per_K2_per_mol_of_formula_units": 4.0, "states_of_both_spins_at_fermi_level_per_eV_per_atom": 0.28, "plasma_energy_eV": 6.4, "root_mean_square_fermi_speed_1e6_m_per_s": 0.78, "coupling_weighted_logarithmic_mean_phonon_energy_meV": 34, "coupling_weighted_root_mean_square_phonon_energy_meV": 48, "lambda_times_mean_square_phonon_energy_meV2": 1200, "phonon_energy_below_which_half_of_lambda_lies_meV": 33, "highest_phonon_energy_meV": 98}, "ground_state": {"method": "r²SCAN", "program": "dft", "energy_above_hull_meV_per_atom": 0, "magnetic_order": "none"}, "notes_on_the_results": {"notes": ["The anisotropic transition temperature is from equations that let the gap vary over the Fermi surface, and follow the density of states away from the Fermi level. At a quarter of that temperature, the middle 90% of the states at the Fermi level have gaps of 0.33 to 0.60 meV, a spread of 59% of their mean.", "With an eighth of the points on the mesh for the Fermi surface, λ comes out within 1%, and the transition within 0.1 K. The full mesh's density of states is within 3% of the converged one. The phonons' own mesh wasn't refined."]}, "run_times": {"this_property": ["r²SCAN single point (4 atoms, 192 k-points): 5 s on 4 vCPUs (Intel Xeon).", "r²SCAN relaxation (4 atoms, 864 k-points, 4 steps): 8 s on 4 vCPUs (Intel Xeon).", "r²SCAN relaxation (4 atoms, 4,840 k-points, 5 steps): 7 s on 16 vCPUs (AMD EPYC).", "r²SCAN DFPT electron–phonon coupling with its ground state, Boltzmann resistivity and Eliashberg equations (4 atoms, 864 k-points, 32-point q-mesh, 16,384-point fine k- and q-mesh): 18 min on 16 vCPUs (AMD EPYC).", "Together these used 5.0 vCPU-hours."]}}